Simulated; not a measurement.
{"formula": "AgGaSe2", "space_group": "I-42d", "property": "the gap in a hybrid made for molecules, with unscreened exchange at long range", "method": {"name": "a long-range corrected hybrid, starting from the crystal as relaxed in r²SCAN", "program": "dft", "settings": {"hybrid": "CAM-B3LYP"}, "run_in": "CAM-B3LYP", "as_run": ["The DFT code calculated the crystal as relaxed in r²SCAN, with no atom moved, in CAM-B3LYP, which has 19% exact exchange at short range and 65% at long range, with parameters fitted to molecules."], "in_general": "CAM-B3LYP (Yanai et al., 2004) and LC-ωPBE (Vydrov and Scuseria, 2006) lack a crystal's screening. Spin–orbit coupling and zero-point motion are left out. Allowing for those, in our tests CAM-B3LYP's gaps were 1 to 3 eV too wide in semiconductors and main-group oxides, and LC-ωPBE's 4 to 5, reaching 5 and 7 with partly filled d shells. CAM-B3LYP was within about 1 eV in alkali halides and alkaline-earth fluorides. The DFT code gives the levels and the moments. Our own scripts find the band edges, taking levels between the k-mesh's points from a like hybrid of shorter range."}, "notes": ["The DFT code calculated the crystal as relaxed in r²SCAN, with no atom moved, in CAM-B3LYP, which has 19% exact exchange at short range and 65% at long range, with parameters fitted to molecules."], "structure": {"cell": {"a": 6.016, "c": 10.995}, "sites": [["Ag", "4a", 0, 0, 0], ["Ga", "4b", 0, 0, 0.5], ["Se", "8d", 0.2823, 0.25, 0.125]], "relaxed_in": "r²SCAN", "starting_structure": "a measured one from the Crystallography Open Database"}, "values": {"band_gap_by_CAM-B3LYP_in_eV": 3.82}, "notes_on_the_results": {"notes": ["Band gap (CAM-B3LYP): 3.82 eV, direct, at Γ. r²SCAN's own gap is 0.84 eV, and direct."]}, "run_times": {"this_calculation": ["CAM-B3LYP single point (8 atoms, 75 k-points): 32 s on 16 vCPUs (Intel Xeon).", "The DFT code, double-range-separated hybrid single point with band energies (8 atoms, 75 k-points, bands at 3 k-points): 54 s on 16 vCPUs (AMD EPYC).", "Together these used 23 vCPU-minutes."]}}